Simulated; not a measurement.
{"fragment": "O2", "formula": "O2", "face": "NbSi₂(10-12)", "about": "Part of a network of reactions for the thermal atomic layer deposition of NbSi2 on itself. The slab was cut from the crystal at rev-vdW-DF2's lattice (a = 4.810, c = 6.607 Å), and is 7.6 Å thick, with its lowest 52% of atoms held and Si outermost. In rev-vdW-DF2 it had the lowest surface energy, by only 1 to 3%, of 24 endings of 6 low-index faces that aren't polar, each in its smallest cell, at chemical potentials midway between those of the film's equilibria with its two neighbouring solids. In rev-vdW-DF2's tests of this slab with Cl, CO and an adatom, a finer k-mesh than the energies' moved an energy of adsorption by up to 0.006 eV (0.5%), a wider cell (where the site was the same) by 0.01 eV (1.0%), and more held layers by 0.03 eV (2.5%), where the percentages are of those energies' mean size.", "method": "Plane-wave PAW DFT. rev-vdW-DF2 made the structures and vibrations, from starts that learned potentials proposed, and r²SCAN+rVV10, optB88-vdW and RPBE are single points on those structures. optB88-vdW is close kin to rev-vdW-DF2, so their agreement shows little, and RPBE has no dispersion, so it binds large fragments too weakly. A star marks what is adsorbed. Each fragment is alone in its cell on a clean face, where a film that grows is crowded and rough. Energies are electronic, with no zero-point energy unless they say so. The slab is Nb27Si60, with its lowest 45 atoms held, in a cell of 1.53 nm² by 22.5 Å, with a dipole correction. Its k-mesh is 2×2 shifted for structures and 3×3 shifted for energies, which are extrapolated from a Gaussian smearing of 0.2 eV. Each energy had a search for lower electronic states. rev-vdW-DF2's also tested for a magnet, and the other methods have spin only where it found one. Free molecules and solids were relaxed in rev-vdW-DF2 too, in cells and meshes of their own, and each method has one cutoff for them and the slab. Atoms count as bonded within 1.22 times the sum of their covalent radii plus 0.1 Å, and hollows of different stacking aren't told apart. Wavenumbers are with the slab held still, so by the reduced mass the stretch of a bond to one of its atoms is too low, by up to about half where that atom is much the lighter.", "search": "The learned potential PET-MAD relaxed 40 starts, which were made by bringing the free molecule down onto the face, and as that could put its centre on the slab, 24 more that were docked. It then tried 16 changes to the lowest. Another learned potential relaxed 48 more starts. DFT relaxed 4 of the proposed structures.", "known_errors": ["Against 9 binding energies of H, O and small molecules on Ru, Rh and Ir, derived from measurements, the mean absolute error was 0.33 eV (29% of the mean size) in rev-vdW-DF2, 0.49 (43%) in r²SCAN+rVV10, 0.33 (29%) in optB88-vdW and 0.29 (25%) in RPBE. In rev-vdW-DF2, all of them were too strong. RPBE's error is mostly that of NH₃ and two alkanes, which it binds too weakly or not at all. In rev-vdW-DF2, 7 differences between them of over 0.2 eV (0.61 on average) were 25% off, and 100% had the right sign. So rev-vdW-DF2 missed our pass mark (0.2 eV and 25%, with differences under 50% off and 85% right in sign). Trends between faces are barely tested. No measured case had a halogen, a precursor or a large ligand, or was on Mo or a compound.", "A random 75 early fragments were searched again, about three times as hard and from another seed. In rev-vdW-DF2 that found a state over 0.1 eV lower (3% of a mean formation energy) in 6 of them, by at most 0.8 eV. The larger ones among them had had about 50 to 65 starts on PET-MAD, where later ones have 112."], "first_starts_that_became_something_else_on_PET-MAD": {"2 O*": 36}, "adsorption_energy_eV": {"reaction": "O2(g) → O2*", "unpaired_electrons_in_the_gas": 2, "rev-vdW-DF2": -2.63, "r²SCAN+rVV10": -2.63, "optB88-vdW": -2.72, "RPBE": -1.97, "range": "0.75 eV, 30% of their mean size (0.09 eV without RPBE)", "signs": "agree"}, "formation_energy_eV": {"reaction": "2 H2O(g) → O2* + 2 H2(g)", "rev-vdW-DF2": 2.22, "r²SCAN+rVV10": 2.34, "optB88-vdW": 2.05, "RPBE": 2.75, "range": "0.70 eV, 30% of their mean size (0.29 eV without RPBE)", "signs": "agree"}, "desorption": {"about": "Whole, by detailed balance with an ideal gas, assuming that every collision sticks with no barrier, on 15 sites a nm². It may react sooner. The adsorbate's atoms vibrate harmonically on a rigid slab, with imaginary modes and those under 50 cm⁻¹ raised to that, which understates the entropy of what is loosely bound.", "°C": [200, 300, 400], "rev-vdW-DF2_zero_point_change_on_adsorbing_eV": 0.04, "free_energy_of_adsorption_at_10_Pa_eV": {"rev-vdW-DF2": [-1.44, -1.19, -0.95], "r²SCAN+rVV10": [-1.44, -1.19, -0.95], "optB88-vdW": [-1.53, -1.29, -1.05], "RPBE": [-0.78, -0.54, -0.3]}, "log10_rate_constant_per_s": {"rev-vdW-DF2": [-11.2, -6.4, -3.1], "r²SCAN+rVV10": [-11.2, -6.4, -3.1], "optB88-vdW": [-12.1, -7.2, -3.8], "RPBE": [-4.2, -0.6, 1.9], "range": [7.9, 6.6, 5.7], "range_without_RPBE": [0.9, 0.8, 0.7]}}, "in_rev-vdW-DF2": {"bonded": "O to 1 Nb; O to 1 Si", "bonds_to_the_slab_Å": {"O1–Nb(s)": [1.98], "O2–Si(s)": [1.69]}, "own_bonds_Å": {"O1–O2": 1.51}, "bader_charge_e": -1.38, "bader_charges_e": {"O1": -0.56, "O2": -0.81}, "work_function_eV": {"clean": 4.98, "with_it": 5.23}, "d_band_centre_of_the_bonded_atoms_when_clean_eV": 0.64, "largest_move_of_a_slab_atom_Å": 0.65, "wavenumbers_cm-1": "115 154 211 470 535 623", "structure_Å": "O1 0.00 0.00 1.12; O2 0.39 -1.42 1.41; Nb(s) -0.86 0.41 -0.63; Si(s) 0.40 -1.99 -0.18"}, "doubts": ["Some of these results are doubtful; see the notes after them."], "notes_on_the_results": {"doubts": ["In DFT 3 of its 4 starts didn't stay whole, and the lowest of those became 2 O*, so this minimum may be a high and short-lived one, whose energy is no guide to how strongly the face binds it."]}, "run_times": ["a search for a fragment's poses with the learned potential PET-MAD (89 atoms): 298 s on 16 vCPUs (AMD EPYC).", "relaxations with a learned potential, and not DFT (89 atoms): 7 s on one shared H100.", "rev-vdW-DF2 relaxation of a slab, 5 runs (87 to 89 atoms): 33 to 326 s each on 16 vCPUs (AMD EPYC, Intel Xeon).", "rev-vdW-DF2 single point on a slab, with a search for lower electronic states, 3 runs (87 to 89 atoms): 16 to 234 s each on 16 vCPUs (AMD EPYC).", "r²SCAN+rVV10 single point on a slab, with a search for lower electronic states, 2 runs (87 to 89 atoms): 126 to 179 s each on 16 vCPUs (AMD EPYC, Intel Xeon).", "optB88-vdW single point on a slab, with a search for lower electronic states, 2 runs (87 to 89 atoms): 36 to 61 s each on 16 vCPUs (AMD EPYC, Intel Xeon).", "RPBE single point on a slab, with a search for lower electronic states, 2 runs (87 to 89 atoms): 31 to 69 s each on 16 vCPUs (AMD EPYC, Intel Xeon).", "rev-vdW-DF2 force constants of an adsorbate by finite differences in the DFT code (89 atoms): 436 s on 16 vCPUs (Intel Xeon)."]}